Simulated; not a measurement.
{"formula": "Zr2Rh3Si", "space_group": "R-3m", "property": "optical response and colour of a metal", "method": {"name": "r²SCAN", "program": "dft", "known_error": "In our tests on 21 metals, its reflectance near 633 nm missed the measured one by 4 percentage points in the median, but by 19 to 28 in copper, TiN and AuAl₂, and in an earlier test by 38 in VN."}, "notes": ["The spectrum is that of independent particles, without local fields or spin–orbit coupling. The free electrons' damping isn't calculated, but taken as 0.1 eV. The transitions between bands are smeared by 0.1 eV, and their lifetimes, which would smooth peaks and dips, are left out.", "A reflectance is a flat surface's at normal incidence, and the colour is that of its mirror reflection in daylight. They and ε are means over polarisations. The film is free-standing and has that mean ε, and the sunlight is AM1.5G. The sphere is far smaller than the wavelength, and a value for a range is a mean over photon energy.", "The lowest plasmon is taken as the first energy at which ε₁ rises through zero with an ε₂ under 2, or under 5 if that zero is sharp. The strongest peak of energy loss can lie far higher. Over 8 eV ε₁ often grazes zero, so the plasmon can be many eV wide, and another zero could have counted. Its energy hasn't been tested against measurement."], "values": {"unscreened_plasma_energy_of_free_electrons_eV": 4.51, "least_unscreened_plasma_energy_over_polarisations_eV": 3.63, "polarisation_of_plasmon_and_onset": "along c", "lowest_plasmon_eV": 19.22, "interband_onset_eV": null, "reflectance_percent": {"450 nm": 55, "550 nm": 59, "633 nm": 60, "650 nm": 61}, "permittivity_at_633_nm": {"ε1": -1.8, "ε2": 30}, "interband_ε2": {"0.5 eV": 50, "0.75 eV": 39, "1 eV": 42, "1.25 eV": 37, "1.5 eV": 34, "2 eV": 29, "3 eV": 17, "5 eV": 9.4}, "plasmonic_quality_−ε1/ε2_at_633_nm": 0.06, "colour_CIELAB": {"L*": 81, "a*": 0, "b*": 4, "C*": 4}, "sunlight_absorbed_by_an_opaque_piece_percent": 38, "daylight_through_a_10_nm_film_percent": 18, "width_of_hyperbolic_range_eV": 0.0, "absorption_of_a_small_sphere_in_water_um2_per_um3": {"400 to 700 nm": 13, "700 to 1350 nm": 3.6}, "mean_interband_ε2_from_800_to_2500_nm": 39}, "structure": {"cell": {"a": 5.322, "c": 11.651}, "sites": [["Zr", "6c", 0, 0, 0.3732], ["Rh", "9d", 0.5, 0, 0.5], ["Si", "3a", 0, 0, 0]], "relaxed_in": "r²SCAN", "starting_structure": "a calculated one from the Alexandria database"}, "ground_state": {"method": "r²SCAN", "program": "dft", "energy_above_hull_meV_per_atom": 80, "magnetic_order": "none"}, "notes_on_the_results": {"notes": ["The free electrons' plasma energy is 4.51 eV (3.6 across c and 5.9 along c). The plasmon is given for light polarised along c, where the crystal conducts best. That polarisation's ε₁ first rises through zero at 2.20 eV, but with an ε₂ of 17 that is too damped to count as a plasmon. The lowest zero that is sharp, or has little loss, is the plasmon at 19.22 eV.", "For light polarised along c, the ε₂ of the transitions between bands is already over 1 at 0.3 eV, the lowest energy that is looked at, so no onset is given. A clear window, in which it stays under 1 just above the plasmon, is looked for only where the plasmon lies under 5 eV.", "At 633 nm, depending on the polarisation, it reflects 63% across c and 54% along c, a contrast of 9 points.", "The absorption of a small sphere of it in water has no strong, clear peak between 0.5 and 5 eV, but rises to 59 μm² per μm³ by 5 eV. The sphere's plasmon needs ε₁ near −3.5 and a small ε₂.", "From 2.21 eV to 3.64 eV, ε₁ is negative for one polarisation and positive for another, and that is the widest of several such stretches. But to count as hyperbolic it has to be larger in size than ε₂ in both, and no such range is 0.05 eV wide. Within that stretch it comes nearest at 2.38 eV, where ε is −6.4 + 22i across c and 2.2 + 18i along c."]}, "run_times": {"this_property": ["r²SCAN single point with independent-particle optics (6 atoms, 676 k-points, 338-point k-mesh for the optics, 96 bands, k·p interpolation between the k-points): 65 s on 4 vCPUs (AMD EPYC)."]}}